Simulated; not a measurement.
{"material": "amorphous Ta₅₈La₄₂ oxide", "nominal_atomic_percent": {"La": 13.64, "O": 67.53, "Ta": 18.83}, "how_its_cells_were_made": "The learned potential PET-MAD-S 1.6 cooled 6 melts of about 98 atoms (starting temperature 4300 to 4500 K) at 95 to 99 K/ps, with its pressure corrected to DFT's, to 45% of their starting temperature, and then to 300 K in a few ps. VASP, in r²SCAN+rVV10 without spin, then relaxed each glass's atoms and volume at 0 K. Springs kept the hot anions from pairing. So fast a quench leaves more disorder than a real glass has, and the composition may really crystallise or unmix.", "cell": "Number 4 of 6. One cell's values scatter about the glass's.", "atoms_in_the_cell": {"La": 14, "O": 66, "Ta": 18}, "structure": {"method": "A learned potential's quench, last relaxed in r²SCAN+rVV10 by our DFT code.", "cubic_cell_side_angstrom": 11.327, "positions_angstrom": {"La": [[10.8, 6.62, 5.82], [7.63, 4.65, 2.36], [6.29, 0.23, 7.04], [0.1, 2.34, 0.93], [4.83, 3.64, 11.27], [1.77, 8.86, 3.34], [10.73, 6.59, 0.75], [9.61, 8.67, 8.82], [5.5, 10.08, 3.46], [1.11, 4.85, 9.33], [10.05, 10.88, 4.59], [10.99, 10.35, 0.57], [5.92, 9.1, 10.94], [6.99, 5.49, 6.0]], "O": [[10.24, 8.52, 11.0], [1.46, 9.24, 9.09], [0.32, 4.15, 5.73], [6.84, 2.57, 1.05], [8.23, 4.75, 8.07], [7.66, 7.45, 9.96], [3.27, 4.8, 1.29], [3.11, 5.34, 3.76], [0.75, 9.95, 5.33], [4.06, 8.04, 3.16], [10.15, 6.1, 9.48], [0.04, 5.42, 3.41], [3.11, 10.81, 3.68], [3.23, 9.32, 6.76], [1.06, 3.08, 3.1], [9.46, 0.95, 0.89], [3.94, 7.76, 9.0], [2.22, 1.19, 1.48], [10.47, 2.0, 4.89], [4.61, 10.65, 1.31], [1.94, 2.82, 7.73], [5.85, 9.51, 5.88], [7.23, 7.4, 4.39], [0.72, 4.55, 0.77], [1.12, 0.12, 7.64], [3.43, 4.14, 9.4], [5.59, 4.34, 7.51], [4.35, 6.82, 6.2], [8.16, 2.2, 9.73], [11.3, 2.7, 9.96], [8.45, 10.1, 6.91], [6.67, 4.54, 10.07], [0.43, 0.13, 2.97], [1.5, 6.83, 10.51], [7.07, 8.92, 1.85], [7.83, 9.99, 4.2], [10.11, 9.23, 2.48], [8.94, 6.66, 2.37], [1.9, 9.43, 0.64], [3.62, 4.0, 5.95], [10.62, 1.88, 7.54], [5.67, 5.78, 1.74], [9.0, 4.72, 4.69], [1.75, 1.4, 5.25], [5.38, 2.28, 8.87], [1.32, 0.46, 10.53], [8.84, 7.26, 6.9], [5.86, 0.96, 4.61], [7.42, 2.29, 6.93], [6.1, 3.89, 4.35], [3.75, 10.07, 10.22], [10.16, 11.11, 9.61], [9.55, 8.41, 4.81], [4.1, 1.52, 10.93], [4.04, 7.61, 0.34], [1.67, 7.23, 5.02], [9.67, 3.3, 2.39], [0.03, 8.36, 7.27], [8.81, 5.14, 0.25], [6.53, 7.53, 7.17], [4.41, 1.73, 6.58], [1.78, 5.76, 7.23], [3.68, 2.3, 3.44], [1.81, 6.82, 2.03], [5.76, 9.74, 8.52], [7.05, 11.12, 10.98]], "Ta": [[4.87, 8.44, 7.48], [1.42, 9.65, 7.09], [0.13, 0.98, 9.12], [7.86, 1.36, 0.05], [0.64, 2.41, 6.38], [8.46, 8.35, 3.0], [10.44, 3.72, 4.03], [7.08, 3.23, 8.47], [2.1, 1.0, 3.41], [4.0, 6.61, 1.92], [7.77, 8.62, 5.92], [2.53, 8.39, 10.35], [1.7, 4.86, 2.49], [4.88, 2.54, 4.81], [8.29, 5.7, 9.87], [3.28, 0.03, 0.21], [4.0, 3.26, 7.81], [2.87, 5.89, 5.71]]}}, "density": {"method": "The volume that VASP's r²SCAN+rVV10 gave after the learned potential's quench.", "known_error": "It was 4% from the measured density (root mean square) in 45 oxide glasses and dense films.", "g_per_cm3": 7.15}, "thermal_conductivity": {"method": "Calculated by the harmonic theory of Allen and Feldman, in r²SCAN+rVV10 without spin, by our plane-wave PAW DFT code. That relaxed the cell's atoms again at its volume, to 0.003 eV/Å, and found its force constants by perturbation theory, at 500 eV and Γ. They were interpolated to 4×4×4 wavevectors, with the long-ranged forces of the Born charges. A mode's diffusivity sums its couplings to the others by the heat flux, and we gave that sum's delta function a Gaussian's standard deviation of 0.99 meV, which is four spacings of the lower half of the modes. The modes have Bose–Einstein statistics, and the structure is frozen at every temperature. Anharmonicity, the long free paths of sound waves, any electrons' heat and a film's interfaces are left out.", "known_error": "It usually reads low, and it failed its check on films. For about 55 bulk oxide glasses at room temperature, it gave a median 0.8 of the measured value, and 0.65 to 1.1 for eight in ten. About a quarter of those were measured as diffusivities, which we multiplied by our own heat capacities. For 19 oxide and nitride films the median was 0.8 too, but that range was 0.5 to 1.6, and it predicted the changes between one laboratory's films no better than assuming none. In–Zn and In–Ga–Zn oxides read 0.45 to 0.75, and no oxide of Hf or Zr could be checked. Other temperatures are nearly unchecked, and the cold values can be much lower still, as Si₃N₄'s was at 100 K.", "cautions": ["Some of these results are doubtful; see the notes after them."], "at_300_k_w_per_m_k": 0.637, "along_x_y_and_z_at_300_k_w_per_m_k": [0.58, 0.634, 0.697], "by_temperature_w_per_m_k": {"100 K": 0.359, "150 K": 0.464, "200 K": 0.541, "250 K": 0.597, "300 K": 0.637, "400 K": 0.689, "500 K": 0.718, "600 K": 0.736}, "notes_on_the_results": {"cautions": ["In this cell, some interpolated modes away from Γ are imaginary, and are left out."]}}, "dielectric_response": {"method": "Perturbation theory in r²SCAN+rVV10 by our DFT code, on a shifted 2×2×2 mesh, with the ions' part from the harmonic modes at Γ. One soft mode can dominate that part in a cell.", "known_error": "These weren't themselves checked against measurements. In 356 oxide cells both constants were a median 2% above those of a method in VASP, whose static constant erred by about 25% against measured oxides. That one was 1.6 to 1.8 times too high for five of nine films with much La or Zr, and only 0.4 to 0.6 of the four highest measured constants, those of Nb₂O₅, SrTa₂O₆, LaLuO₃ and a bismuth borate.", "electronic_dielectric_constant": 4.12, "static_dielectric_constant": 21.4, "mean_born_charges_e": {"La": 4.4, "O": -2.44, "Ta": 5.53}}, "run_times": ["r²SCAN+rVV10 relaxation, perturbation theory with a field and Allen–Feldman sums in our DFT code (98 atoms): 664 s on 16 vCPUs (AMD EPYC)."]}